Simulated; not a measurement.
{"formula": "Sr2In2O5", "space_group": "Ima2", "property": "point defect", "of": {"defect": "Sr on In's site", "site": ["In", "4b", 0.25, 0.5634, 0.028]}, "method": {"name": "r²SCAN supercell at one k-point, searched from several starting structures in PBEsol, relaxed in VASP, given its energies by single points in our DFT code, corrected for its size, and set against HSE06's band edges", "program": "VASP 6.6.1 for the supercells' structures, with our DFT code for their energies, our DFT code for the band edges and the permittivity, and pydefect 0.10.1 for the correction", "known_error": "This sort of defect wasn't checked systematically, but donors' levels deeper than 0.1 eV were 0.4 eV from measured ones on average, and anion vacancies' 0.6 eV, and localised holes were up to 0.8 eV too deep; formation energies were 0.5 eV off for Schottky and Frenkel pairs, nearly all in halides, and a like calculation of neutral oxygen vacancies was 0.8 eV off. All those tests but the oxygen vacancies' had VASP's energies for the supercells, and not our DFT code's. The cells weren't relaxed again in our DFT code, which would usually change the energies only slightly. A capture's relaxation and emission peak are more sensitive to that."}, "notes": ["Only the nearest neighbours are listed, so longer bonds may be left out.", "The remaining notes are on the crystal's structure and ground state.", "The gap of an oxide of Zn, Cd, In or tetravalent Sn in r²SCAN is often half the real one."], "caution": "Some of these results are doubtful; see the notes after them.", "structure": {"cell": {"a": 15.862, "b": 6.066, "c": 5.837}, "sites": [["Sr", "8c", 0.107, 0.025, 0], ["In", "4a", 0, 0, 0.4866], ["In", "4b", 0.25, 0.5634, 0.028], ["O", "4b", 0.25, 0.6178, 0.3858], ["O", "8c", 0.0161, 0.7442, 0.2403], ["O", "8c", 0.1385, 0.0782, 0.4436]], "relaxed_in": "r²SCAN", "starting_structure": "a measured one from the Crystallography Open Database"}, "values": {"host_band_gap_eV": 2.3, "stable_charges": null, "transition_levels": [{"charges": "0/-1", "above_valence_band_eV": null, "below_conduction_band_eV": null}], "formation_energy_with_fermi_level_at_valence_band_top_eV": {"+1": null, "0": 1.26, "-1": 1.9}, "formation_energy_with_fermi_level_in_mid_gap_eV": 0.75, "growth_for_these_energies": {"favours_the_defect": "most", "chemical_potentials_from_elements_at_0_K_eV": {"Sr": -4.85, "In": -3.22}, "in_equilibrium_with": ["the phases into which the crystal would decompose, in its place", "O₂ gas at 1000 K and 1 bar", "solid SrO from the Materials Project"]}, "opposite_growth": {"chemical_potentials_from_elements_at_0_K_eV": {"Sr": -2.7, "In": 0.0}, "in_equilibrium_with": ["the phases into which the crystal would decompose, in its place", "elemental In", "solid SrIn₂O₄ from the Materials Project"], "adds_to_formation_energy_eV": 1.07}, "unpaired_electrons": {"0": 1, "-1": 0}, "capture_of_a_carrier": {"charge_before": 0, "captures": "electron", "zero_phonon_line_eV": 1.67, "relaxation_energy_eV": 1.24, "mean_phonon_energy_meV": 46, "huang_rhys_factor": 26.8, "classical_barrier_to_nonradiative_capture_eV": 0.04, "emission_peak_if_radiative_eV": null, "emission_width_at_300_K_eV": null}}, "ground_state": {"method": "r²SCAN", "program": "our DFT code", "energy_above_hull_meV_per_atom": 46, "magnetic_order": "none"}, "notes_on_the_results": {"notes": ["Charges from +3 to −1 were calculated, in a supercell of 90 atoms whose images lie 12.2 Å apart. There, at one mean-value k-point, away from Γ, VASP relaxed 14 defect structures with PBEsol, and then, with r²SCAN, the best at each charge that the defect held. A relaxation stops, often at its first step in the second functional, once it is predicted to gain under 4 meV more in the first or 8 meV in the second, and that gain is counted. One that runs out of steps may have up to 50 meV left. The size correction (after Kumagai and Oba) uses a static permittivity of 11.4 to 15.8 by axis. Of two sites it is on the one that is lowest at a charge of −1, by 1.01 eV in PBEsol. Its other charges were started only there, and on another site its levels may differ.", "Aligned by the mean electrostatic potential, HSE06's valence-band top lies 0.61 eV below r²SCAN's, and its conduction-band bottom 0.22 eV above r²SCAN's, whose gap is 1.47 eV with the supercell's settings. Unless it is said below, a deep level stays put while those edges move, so its depth changes by that edge's shift.", "The formation energies and levels are from single points in our DFT code with r²SCAN, at the same k-point, on the structures that VASP relaxed: the perfect cell's and the defect's at charges of +1, 0 and −1, and also as the trapped hole distorts it. The elements' energies are our DFT code's too, as the chemical potentials are. The structures, the spins, the orbitals that decide which states count and the relaxation that follows a capture are VASP's. So are r²SCAN's own gap and band edges above.", "At the level (0/−1) the hole is localised on a pair of O that were 2.87 Å apart. Its energy is taken from the orbital that it empties, in the distorted cell with that orbital filled, since r²SCAN would spread it out, and moves with the valence-band top from r²SCAN to HSE06. It isn't known whether the defect can turn positive, since no starting structure put a second hole into the first one's distortion.", "At a charge of −1, it has 4 O at 2.30 to 2.42 Å, where In had 4 O at 2.03 to 2.11 Å. At a charge of 0 the defect has the localised hole. It is shared by two O, which close from 2.87 to 2.42 Å and hold 50% and 37% of its orbital.", "At a charge of +1 it or the atoms near it can rearrange, but the best such structure that was found didn't come out stable: it has 5 O at 2.27 to 2.46 Å, where In had 4 O at 2.03 to 2.11 Å, and lies 0.4 Å off the site, and one O atom has moved 1.8 Å towards the defect's site.", "These energies put the crystal 46 meV per atom above its competing phases of other formulas, so it is taken as level with them, which narrows the chemical potentials' range or fixes them.", "At a charge of 0 the defect can capture an electron from the conduction-band bottom, which frees 1.67 eV. The atoms then move, by 4.0 amu^½ Å in mass-weighted distance, and give 1.24 eV to phonons, so the emission peaks at 0.43 eV. Of that relaxation, 0.32 eV is the correction for the cell's size, mostly for the ions' polarisation beyond it. The motion and its forces are only those within the cell. By the forces that set off that motion, the phonons' mean energy is 46 meV, and so the Huang–Rhys factor is 27. That makes the band 0.56 eV wide at half its height in the cold, and 0.67 eV at 300 K. The two states' parabolas cross 0.04 eV up, which is the classical barrier to capture without light. Any error in HSE06's gap passes into these energies. Stiff modes rule the phonons' mean energy, so the Huang–Rhys factor is a lower bound. By these energies so much of what the capture frees goes to phonons that it would hardly give light, so its peak and width are only for information. In our tests in GaN, this method's emission peaks were 0.15 to 0.9 eV too low.", "O₂ is taken as no richer than at 1000 K and 1 bar, and all else is at 0 K. With the Fermi level less than 0.41 eV below the conduction-band bottom its energy is below zero, so it would form until it had pushed the Fermi level back.", "With two or more holes, this defect may have a lower structure than the search found, since two O atoms can then bond, and not every pair was tried. So the values that this is likeliest to change aren't given, and the others are for the structures that were found."]}, "run_times": {"this_property": ["Our DFT code, r²SCAN single point, 6 runs: from 14 s (18 atoms, 32 k-points) to 4.1 min (90 atoms, 1 k-point, spin-polarised) on 4 vCPUs (Intel Xeon), summing to 7.7 min.", "Our DFT code, HSE06 single point (18 atoms, 64 k-points): 2.0 min on 16 vCPUs (AMD EPYC).", "Our DFT code, r²SCAN single point with band energies, 2 runs (18 atoms, 64 k-points): 25 s (bands at 4 k-points) and 28 s (bands at 15 k-points) on 4 vCPUs (Intel Xeon).", "Our DFT code, r²SCAN DFPT Γ-point phonons, permittivity and Born charges with their ground state (18 atoms, 120 k-points, further k-points of its own for the field's response): 1.8 min on 16 vCPUs (AMD EPYC).", "pydefect, finite-size charge corrections, 20 runs: 2 to 3 s each on 4 vCPUs, summing to 45 s.", "Its runs, timed or not, include those on the perfect crystal, and any on an element, but not those behind its hull of competing phases."]}}